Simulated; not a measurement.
{"formula": "La6C3F2", "space_group": "C2/m", "property": "Bader charges", "method": {"name": "r²SCAN, with Bader's analysis of the density", "program": "our DFT code", "known_error": "In our tests on over 100 crystals, our DFT code's and VASP's mean charges of an element differed by 0.01 e in the median, and by about 0.3 e at most, in perchlorates, where our DFT code's match a calculation with all the electrons."}, "notes": ["A Bader charge is not an oxidation state: in a salt it's usually smaller, and in an alloy it also counts how the atoms share the space.", "Our own script averages the atoms' charges, and gives any maximum of the density on a bond between two like atoms of a non-metal or metalloid to those atoms.", "Electrons between the atoms, as in an electride, count as an atom's unless the density has a maximum there."], "caution": "The crystal's structure or ground state is in some doubt; see the notes after the results.", "structure": {"cell": {"a": 6.582, "b": 11.386, "c": 6.735, "beta": 109.07}, "sites": [["La", "4i", 0.2528, 0, 0.7759], ["La", "8j", 0.2401, 0.1693, 0.2276], ["C", "2a", 0, 0, 0], ["C", "4g", 0, 0.331, 0], ["F", "4h", 0, 0.166, 0.5]], "relaxed_in": "r²SCAN", "starting_structure": "a calculated one from the Alexandria database"}, "values": {"mean_charges_e": {"La": 1.33, "C": -2.04, "F": -0.91}, "mean_basin_volumes_Å3": {"La": 25.5, "C": 18.9, "F": 13.9}, "electrons_outside_the_atoms_per_formula_unit": 0.07}, "ground_state": {"method": "r²SCAN", "program": "our DFT code", "energy_above_hull_meV_per_atom": 11, "magnetic_order": "ferromagnetic", "kind_of_order_is_decided_in_this_method": false}, "notes_on_the_results": {"notes": ["The density has maxima away from the nuclei, whose 0.07 electrons per formula unit belong to no atom.", "The remaining notes are on the crystal's structure and ground state.", "The magnetic order is undecided, since a rougher run with opposed spins, which are slight within the atomic spheres, ended near or below parallel spins and wasn't followed up. DFT often gives a metal weak moments that the real one lacks, so this one's may not be real."]}, "run_times": {"this_property": ["Our DFT code, r²SCAN single point with Bader charges (11 atoms, 448 k-points, spin-polarised): 52 s on 16 vCPUs (AMD EPYC)."]}}